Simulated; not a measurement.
{"formula": "NaBr", "space_group": "Fm-3m", "property": "the elastic constants, and the bulk, shear and Young's moduli", "method": {"name": "small strains, starting from the crystal as relaxed in optB88-vdW", "program": "VASP 6.6.1", "run_in": "optB88-vdW", "as_run": ["VASP strained the relaxed crystal, in optB88-vdW."], "in_general": "The cell is strained slightly along each independent direction, its atoms are relaxed, and the elastic constants are read from the stresses, in the ground state's own method and magnetic order. The moduli are Hill's means for a dense polycrystal at 0 K. They say how a perfect crystal gives at first, and nothing of when it yields or breaks. Our DFT code, VASP or ABINIT gives the forces and stresses, and our own scripts fit the constants to them. Outside our DFT code they also relax the atoms, and they correct VASP's stress for its cutoff."}, "notes": ["VASP strained the relaxed crystal, in optB88-vdW."], "structure": {"cell": {"a": 5.945}, "sites": [["Na", "4a", 0, 0, 0], ["Br", "4b", 0.5, 0.5, 0.5]], "relaxed_in": "optB88-vdW", "starting_structure": "a measured one from the Crystallography Open Database"}, "values": {"bulk_modulus_in_GPa": 23, "shear_modulus_in_GPa": 13, "Young's_modulus_in_GPa": 34}, "notes_on_the_results": {"notes": ["Elastic constants in GPa (atoms relaxed under strains of about 1%): C₁₁ = 49.1, C₁₂ = 9.4, C₄₄ = 10.4.", "A polycrystal, by Hill's mean: bulk modulus 22.6 GPa, shear modulus 13.5 GPa, Young's modulus 33.7 GPa, Poisson's ratio 0.25."]}, "run_times": {"this_calculation": ["The learned potential PET-OMat, finite-difference Hessian to precondition DFT's relaxation, 2 runs (2 atoms): 1 s each on 4 vCPUs (AMD EPYC).", "VASP, optB88-vdW relaxation in a fixed cell for the elastic constants, 2 runs (2 atoms, 7×7×7 k-mesh, 1 step): 13 to 16 s each on 16 vCPUs (AMD EPYC).", "Together these used 7.9 vCPU-minutes."]}}